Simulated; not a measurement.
{"material": "amorphous Zr₅₄Y₄₆ oxynitride with 5% N", "family": "amorphous high-κ oxides", "design": {"base": "Zr", "second": "Y", "second_percent": 46, "third": null, "third_percent": 0, "fourth": null, "fourth_percent": 0, "nitrogen": 5}, "nominal_atomic_percent": {"N": 3.17, "O": 60.16, "Y": 16.87, "Zr": 19.8}, "method": "The learned potential PET-MAD-S 1.6 cooled 6 melts of about 101 atoms (starting temperature 3900 to 4400 K) at 90 to 820 K/ps, with its pressure corrected to DFT's, to 45% of their starting temperature, and then to 300 K in a few ps. r²SCAN+rVV10 then relaxed each glass's atoms and volume at 0 K. Springs kept the hot anions from pairing. So fast a quench leaves more disorder than a real glass has, and the composition may really crystallise or unmix. VASP then calculated the cells in r²SCAN+rVV10 at one k-point, without spin. A learned potential proposes how the ions follow a strain or a field, and directions in which it slides are pinned. That can leave one cell's modulus a fifth too high. The moduli are Voigt's averages, an upper bound. Neighbours are counted within 1.32 times the cation's usual distance to its three nearest anions, and their means are over the cations. The mean bond length averages each kind of bond's median. The formation energy is from the elements' crystals and molecules, with no correction. The electrons' responses are plain r²SCAN's. The spectrum is of independent electrons on a finer mesh, with the empty bands raised by HSE06's shift. Tauc's line is fitted where α is 30,000 to 200,000 per cm, and no gap is given where it ends well below the cells' lowest transitions. The index is at 633 nm, from ε∞ in a finite field, with that spectrum's dispersion.", "check_against_measurements": {"summary": "Against measurements on dense films and bulk glasses of oxides and oxynitrides, this method's mean error, and its root-mean-square error in a change, were: density 1% low and 5% (45 cases); Young's modulus 18% low and 21% (29 cases); index 1% high and 3% (34 cases); dielectric constant κ 3% low and 37% (76 cases); Tauc gap 13% low and 23% (31 cases, and 1 with no value). Over amorphous materials of all sorts, they were 1% high and 2% for 50 bond lengths, and 1% high and 13% for 53 coordination numbers. No formation energy or thermal conductivity was compared.", "properties": {"density": {"bar": "met", "least_change_taken_as_resolved": "12%"}, "Young's modulus": {"bar": "missed, with an error in a change of 21% (23% among films), against a bar of 11% and 64% for predicting no change", "least_change_taken_as_resolved": "26%"}, "refractive index": {"bar": "missed, with an error in a change of 4.1% among films, against a bar of 3.5% and 19% for predicting no change", "least_change_taken_as_resolved": "7%"}, "dielectric constant κ": {"bar": "missed, with an error in a change of 37% (45% among films), against a bar of 15% and 90% for predicting no change", "least_change_taken_as_resolved": "57%"}, "Tauc gap": {"bar": "missed, with an error in a change of 23%, against a bar of 9% and 39% for predicting no change", "least_change_taken_as_resolved": "26%"}, "mean bond length": {"bar": "missed, with an error in a change of 2.7% among films, against a bar of 2% and 22% for predicting no change", "least_change_taken_as_resolved": "4%"}, "mean coordination number": {"bar": "missed, with an error in a change of 13% (15% among films), against a bar of 10% and 69% for predicting no change", "least_change_taken_as_resolved": "17%"}}}, "known_limit": "In the comparison with measurements, five of nine films with much La or Zr had a calculated κ of 1.6 to 1.8 times the measured one, though two of LaLuO₃ had a third too little. So a rise in κ that comes from adding either may not be real.", "density_g_per_cm3": {"mean": 5.249, "standard_error": 0.043, "cells": 6}, "youngs_modulus_gpa": {"mean": 126.157, "standard_error": 9.722, "cells": 6}, "refractive_index": {"mean": 2.112, "standard_error": 0.012, "cells": 4}, "static_dielectric_constant": {"mean": 20.643, "standard_error": 1.344, "cells": 4}, "tauc_gap_ev": {"mean": 4.486, "standard_error": 0.125, "cells": 4}, "mean_coordination": {"mean": 6.291, "standard_error": 0.062, "cells": 6}, "mean_bond_length_angstrom": {"mean": 2.211, "standard_error": 0.003, "cells": 6}, "formation_energy_ev_per_atom": {"mean": -3.641, "standard_error": 0.011, "cells": 6}, "neighbours": {"N": {"Y": {"number": 1.684, "median_distance_angstrom": 2.369}, "Zr": {"number": 2.421, "median_distance_angstrom": 2.108}}, "O": {"Y": {"number": 1.732, "median_distance_angstrom": 2.309}, "Zr": {"number": 1.888, "median_distance_angstrom": 2.121}}, "Y": {"N": {"number": 0.311, "median_distance_angstrom": 2.369}, "O": {"number": 6.155, "median_distance_angstrom": 2.309}}, "Zr": {"N": {"number": 0.383, "median_distance_angstrom": 2.108}, "O": {"number": 5.758, "median_distance_angstrom": 2.121}}}, "spectrum": {"note": "Near and below the gap it includes the defect states that so fast a quench leaves.", "photon_energy_ev": [3.5, 4.0, 4.5, 5.0, 5.5, 6.0, 6.5, 7.0, 7.5], "epsilon_2": [0.0, 0.0, 0.052, 0.283, 1.0, 1.895, 3.243, 4.352, 5.048]}, "notes_on_the_results": {"remarks": ["3 of the 6 melts showed Bragg peaks at first, and ended amorphous only when cooled again, faster.", "HSE06's highest filled and lowest empty levels at Γ, which may be a defect's, lie 4.08, 4.23, 4.94, 4.65 eV apart in the cells. It puts the six levels on each side of the gap 0.98 eV further apart, on average, than r²SCAN does.", "Tauc's line is fitted to the cells' mean r²SCAN spectrum of independent electrons, raised by that much, where α is 30,000 to 200,000 cm⁻¹. α first reaches 10,000 cm⁻¹ at 4.75 eV and 100,000 cm⁻¹ at 5.50 eV.", "The cells' own indices are 2.127, 2.102, 2.084, 2.135, and those cells' mean density is 5.241 g/cm³."]}, "run_times": ["melt and quench on the learned potential PET-MAD-S 1.6 (with VASP's single points, to correct its pressure), 6 runs (101 to 103 atoms): 5,055 to 13,299 s each on 4 vCPUs (AMD EPYC).", "r²SCAN+rVV10 relaxation in VASP, 6 runs (101 to 103 atoms): 377 to 1,090 s each on 16 vCPUs (AMD EPYC).", "r²SCAN response to a field in VASP, 4 runs (101 atoms): 1,701 to 2,495 s each on 16 vCPUs (AMD EPYC).", "r²SCAN+rVV10 force constants in VASP, 4 runs (101 atoms): 560 to 722 s each on 16 vCPUs (AMD EPYC, Intel Xeon).", "r²SCAN+rVV10 elastic constants in VASP, 6 runs (101 to 103 atoms): 808 to 1,719 s each on 16 vCPUs (AMD EPYC).", "HSE06 levels in VASP, 4 runs (101 atoms): 304 to 435 s each on 16 vCPUs (AMD EPYC).", "r²SCAN optical spectrum in VASP, 4 runs (101 atoms): 590 to 1,301 s each on 16 vCPUs (AMD EPYC, Intel Xeon)."]}